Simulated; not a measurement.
{"formula": "Sc4MgGe4", "space_group": "Pnma", "property": "relaxed structure and formation energy", "method": {"name": "r²SCAN", "program": "dft", "known_error": "On alloys and other crystals with few anions or none in our tests, it missed measured formation enthalpies by 0.05 eV per atom and volumes by 1.5% on average. Its competing phases and elements may have used any of our builds. Put on one zero, their energies agreed within 0.13 meV per atom in nine of ten, but about one magnetic run in fifty ended in another state."}, "notes": ["A learned potential took the relaxation's first steps, and DFT finished it. No distortion of lower symmetry was looked for, except any that an order of spins or orbitals brings, so the crystal may be unstable against one.", "The hull is built from a list of measured and predicted phases of these elements, in the same method. Most of those were relaxed by a learned potential and then loosely by DFT, which in a few left the potential's cell as it was.", "In our tests the cohesive energies of 22 transition metals missed by 0.4 eV per atom on average, and a compound carries its elements' errors in proportion.", "The states at the Fermi level are averaged over about 0.1 eV.", "A label such as Sc1 counts that element's sites, in the structure's order.", "The formation energy is relative to hcp Sc (ferromagnetic in r²SCAN, unlike the real metal; the moments lower that metal by about 40 meV per Sc atom), hcp Mg and diamond Ge.", "Our list of phases has no other structure of this formula, so none was compared."], "structure": {"cell": {"a": 6.83, "b": 13.877, "c": 7.304}, "sites": [["Sc", "8d", 0.0059, 0.093, 0.1813], ["Sc", "8d", 0.164, 0.1249, 0.6754], ["Mg", "4c", 0.3347, 0.25, 0.01], ["Ge", "4c", 0.2064, 0.25, 0.3608], ["Ge", "4c", 0.4658, 0.25, 0.6025], ["Ge", "8d", 0.1779, 0.5357, 0.4633]], "relaxed_in": "r²SCAN", "before_relaxation": {"source": "a guess, made by putting other elements into another crystal's structure, and relaxing or resizing it with learned potentials", "space_group": "Pnma", "cell": {"a": 6.845, "b": 13.924, "c": 7.257}, "sites": [["Sc", "8d", 0.005, 0.0951, 0.1791], ["Sc", "8d", 0.1622, 0.1244, 0.6762], ["Mg", "4c", 0.3326, 0.25, 0.0082], ["Ge", "4c", 0.2029, 0.25, 0.3623], ["Ge", "4c", 0.4637, 0.25, 0.6044], ["Ge", "8d", 0.1787, 0.5343, 0.4633]]}}, "values": {"formation_energy_eV_per_atom": -0.831, "energy_above_hull_meV_per_atom": 0, "cohesive_energy_eV_per_atom": 4.54, "band_gap_eV": 0.0, "states_at_fermi_level_per_eV_per_atom": 0.54, "unenhanced_sommerfeld_coefficient_mJ_per_K2_per_mol_of_atoms": 1.28, "density_g_per_cm3": 4.75, "volume_Å3_per_atom": 19.23, "magnetic_order": "none", "dimensions_of_bonding": 3, "is_polar": false, "nearest_neighbours_Å": {"Ge–Ge": 2.5, "Mg–Ge": 2.65, "Sc–Ge": 2.67}, "neighbours": {"Sc1": "7 Ge at 2.80 to 3.05 Å, 2 Mg at 3.35 and 3.37 Å and 8 Sc at 3.40 to 3.88 Å", "Sc2": "6 Ge at 2.67 to 2.89 Å, 2 Mg at 3.15 and 3.22 Å and 5 Sc at 3.40 to 3.58 Å", "Mg": "6 Ge at 2.65 to 3.11 Å and 8 Sc at 3.15 to 3.37 Å", "Ge1": "1 Ge at 2.50 Å, 2 Mg at 2.71 Å and 6 Sc (4 at 2.89 and 2 at 3.00 Å)", "Ge2": "1 Ge at 2.50 Å, 2 Mg at 2.65 and 3.11 Å and 6 Sc (2 at 2.73, 2 at 2.75 and 2 at 3.02 Å)", "Ge3": "7 Sc at 2.67 to 3.05 Å, 1 Ge at 2.68 Å and 1 Mg at 2.99 Å"}, "lowest_mixture_of_other_formulas": [{"formula": "Sc2MgGe2", "space_group": "P4/mbm", "share_of_atoms": 0.556, "formation_energy_eV_per_atom": -0.77, "structure_is_by_analogy": true}, {"formula": "ScGe", "space_group": "Cmcm", "share_of_atoms": 0.444, "formation_energy_eV_per_atom": -0.895, "structure_is_from": "the Materials Project"}], "energy_above_that_mixture_meV_per_atom": -6}, "notes_on_the_results": {"notes": ["The relaxed crystal is itself among the listed phases, one built by analogy with a form of Ho₄MgGe₄.", "No lower state came from starting with parallel or opposed spins."]}, "run_times": {"relaxation_and_ground_state": ["The learned potential PET-MAD, first guess at the structure, which DFT may not use (36 atoms): 13 s on 4 vCPUs (Intel Xeon).", "r²SCAN single point, 14 runs: from 14 s (36 atoms, 48 k-points, light settings) to 1.9 min (72 atoms, 24 k-points, spin-polarised, light settings) on 16 vCPUs (Intel Xeon), summing to 13 min.", "r²SCAN relaxation (36 atoms, 64 k-points, 5 steps): 47 s on 16 vCPUs (Intel Xeon).", "r²SCAN single point with band energies (36 atoms, 64 k-points, bands at 85 k-points): 52 s on 16 vCPUs (Intel Xeon).", "Together these used 3.9 vCPU-hours."]}}